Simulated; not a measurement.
{"what": "Modifying a surface, as before an etch: added H, on bare Si₀.₅Ge₀.₅(100), with buckled dimers (p(2×2))", "coverage": "16 H atoms in the cell, which is 13.1 per nm², or 2 for each (1×1) cell of the unreconstructed face", "series": "The coverage changes, through 2, 4, 6, 8, 10, 12 and 16 in the cell.", "method": "Plane-wave PAW DFT in our DFT code, with a smooth cutoff centred on 570 eV, a Γ-centred 3×3 mesh, a dipole correction, and Gaussian smearing of 0.02 eV, extrapolated to zero. Slabs and gases were relaxed in r²SCAN+rVV10. RPBE, rev-vdW-DF2 and HSE06 are single points on the r²SCAN+rVV10 structures and lattice, and of those only rev-vdW-DF2 has dispersion. The cell keeps the untreated lattice, so a modified layer can be strained. Energies have no zero-point, thermal or spin–orbit terms, and none is a barrier. Each slab's energy had a search for lower electronic states, spin-polarised ones included (a lighter one in HSE06). Each gas is the lowest of a few shapes, in each functional's own lowest spin, which needn't be the measured ground state.", "starting_surface": "Ge₂₈H₁₆Si₂₈, over 122.5 Å². The slab was cut from the bulk crystal, with 7 atomic layers and an H-capped back. The lowest 2 layers and their H are held. The alloy is one random arrangement, with each layer half Ge and every dimer Si–Ge, whereas Ge gathers at a real face.", "search": "Basin hopping with short anneals, on the learned potentials PET-MAD-XS and PET-MAD-S (1.6), which have no spin, tried 10,093 structures, with the added atoms on the surface, in its bonds and beneath it. From the lowest, 400 more were tried on another learned potential. The lowest structures with other added elements were also tried here, first on a learned potential. The surface's own atoms could move, but none was added or lost. A structure didn't count if a molecule had come off (but for a hydride that hydrogen bonds hold), if two like added atoms had bonded, if one lay among the held atoms, or if it stood over 6 Å above the starting top. In a rebuilt layer Si and Ge could change places, so its mean, and its step from a plain overlayer, can include that gain. DFT calculated 20 of them and relaxed 14, with PET-MAD-S choosing the optimiser's steps. The lowest in this cell needn't be the real surface's form, nor one that it can reach.", "known_errors": "This kind's check against measurements passed for structures, and missed for energies and levels. In r²SCAN+rVV10, 25 bond lengths of adatoms on metals, Si and Ge were off by a mean 1.3% (0.03 Å), and the commonest site was right in all 30 layers, though for I on Ni(100) the lowest structure was a rebuilt one, and not the measured overlayer. It overbound H, O, Cl and I on metals by a mean 12% of the bond to the free atom (0.41 eV in 14 cases, against a mark of 8%), and by 28% in the four with a halogen. On those 14, rev-vdW-DF2 erred by 12% and RPBE by 5%. They take the lowest calculated coverage, which can be below the measured one. In r²SCAN+rVV10, eight changes of a work function, ionisation energy or electron affinity were off by a mean 38% (0.51 eV, against a mark of 25%), and 11 of 12 measured signs were right. The largest error was 87% (2.6 eV), for O on diamond, where the search found a rebuilt layer that the real surface needn't have. No binding energy was checked on a semiconductor. Against nine measured enthalpies of reactions among main-group gases, the bare electronic energies were off by a mean 2% (0.16 eV) in r²SCAN+rVV10, 8% in RPBE, 5% in rev-vdW-DF2 and 2% in HSE06. Against four of tungsten's fluorides, which also lack spin–orbit coupling, r²SCAN+rVV10 overbound by a mean 7% (0.9 eV). Removal energies haven't been checked against measurements, and aren't etch rates. They can jump by several eV between coverages, with how well the hole heals. Of about 1,600 whose remaining atoms another calculation also reached, a fifth were over 10% lower with the rest in its lowest known form. RPBE's removal energies can be far below the others'. In one test each on Si, TiN and HfO₂, relaxing the slabs in RPBE at its own volume raised them by 1, 5 and 19% (up to 0.65 eV), which closed under a fifth of that difference. A second search, twice as hard and from another seed, ended over 0.05 eV a cell above or below the first in 3 of 78 plain overlayers, and in 33 of 76 rebuilt layers. Those 33 differed by a median 3% of the mean reaction energy (0.04 eV), and four by over 10%. On the same structures and one k-point, VASP differed from our DFT code by a mean 0.7% in both 173 reaction energies (0.01 eV) and 100 removal energies (0.03 eV). Lower structures can still have been missed. A rebuilt layer's shift of levels depends on the structure that its search ended in, which all the methods share. In 76 such layers a second search moved it by a mean 22% (0.24 eV) in r²SCAN+rVV10, and by up to 2 eV, with a change of sign. It moved 78 plain overlayers' shifts by a mean 4%, and seven of those by 0.05 to 0.5 eV.", "lowest_structure_in_r²SCAN+rVV10": "Back bonds broken in the cell: 4. Added atoms that lie beneath a neighbour: 0. Atoms other than H, N, O, S and halogens that lie over 1.2 Å from the starting places that they best match: 2 Si (up to 4.5 Å; 1 lifted by over 1.5 Å, and at most 2.9).", "reaction_energies_eV (negative is downhill)": [{"reaction": "1/2 H₂(g) → H(surface)", "mean_from_the_starting_surface": {"r²SCAN+rVV10": -0.44, "RPBE": -0.25, "rev-vdW-DF2": -0.33, "HSE06": -0.43}, "methods_on_its_sign": "they agree", "mean_from_12_to_16_in_the_cell": {"r²SCAN+rVV10": 0.03, "RPBE": 0.11, "rev-vdW-DF2": 0.06, "HSE06": 0.03}}, {"reaction": "H(g) → H(surface)", "mean_from_the_starting_surface": {"r²SCAN+rVV10": -2.77, "RPBE": -2.54, "rev-vdW-DF2": -2.76, "HSE06": -2.69}, "methods_on_its_sign": "they agree"}], "taking_off_an_atom": {"about": "The energy to take one atom of the surface into the gas, alone or with ligands from within 5 Å. PET-MAD-S ranked up to 12 unlike atoms that have enough within that reach, mostly with only their own and the nearest others, and DFT relaxed what the easiest of those left behind. That had no further search, so each value is an upper bound on its reaction's energy in this cell. A lone atom was taken from a modified site. Bonds and moves are net changes, since a like atom can drop into the hole. Only these products were tried.", "from_this_surface": [{"leaves_as": "SiH₃(g)", "its_unpaired_electrons_in_r²SCAN+rVV10": 1, "energy_eV": {"r²SCAN+rVV10": 2.81, "RPBE": 2.38, "rev-vdW-DF2": 2.8, "HSE06": 2.72}, "methods_on_the_sign": "they agree", "bonds_cut": {"Ge–Si": 1}, "its_ligands": "It had 3 of its 3 ligands already.", "atoms_tried": 5, "largest_move_of_the_rest_Å": 0.56}, {"leaves_as": "GeH₂(g)", "its_unpaired_electrons_in_r²SCAN+rVV10": 0, "energy_eV": {"r²SCAN+rVV10": 2.42, "RPBE": 1.79, "rev-vdW-DF2": 2.15, "HSE06": 2.13}, "methods_on_the_sign": "they agree", "bonds_cut": {"Ge–Ge": 1, "Ge–Si": 2, "Si–H": 1}, "net_bonds_gained_by_the_rest": {"Ge–Si": 1, "Si–Si": 1}, "its_ligands": "It had 1 of its 2 ligands, and took 1 from other atoms.", "atoms_tried": 7, "largest_move_of_the_rest_Å": 2.96}, {"leaves_as": "SiH₄(g)", "its_unpaired_electrons_in_r²SCAN+rVV10": 0, "energy_eV": {"r²SCAN+rVV10": 0.31, "RPBE": -0.24, "rev-vdW-DF2": 0.26, "HSE06": 0.05}, "methods_on_the_sign": "they disagree, though the two with dispersion agree", "bonds_cut": {"Ge–Si": 1, "Si–H": 1}, "net_bonds_gained_by_the_rest": {"Ge–Si": 1}, "its_ligands": "It had 3 of its 4 ligands, and took 1 from other atoms.", "atoms_tried": 5, "largest_move_of_the_rest_Å": 2.39}, {"leaves_as": "GeH₄(g)", "its_unpaired_electrons_in_r²SCAN+rVV10": 0, "energy_eV": {"r²SCAN+rVV10": 0.75, "RPBE": 0.15, "rev-vdW-DF2": 0.71, "HSE06": 0.46}, "methods_on_the_sign": "they agree", "bonds_cut": {"Ge–Ge": 1, "Ge–Si": 2, "Si–H": 3}, "net_bonds_gained_by_the_rest": {"Ge–Si": 1, "Si–Si": 2}, "its_ligands": "It had 1 of its 4 ligands, and took 3 from other atoms.", "atoms_tried": 7, "largest_move_of_the_rest_Å": 2.43}], "from_the_starting_surface": [{"leaves_as": "Si(g)", "its_unpaired_electrons_in_r²SCAN+rVV10": 2, "energy_eV": {"r²SCAN+rVV10": 5.72, "RPBE": 4.77, "rev-vdW-DF2": 5.21, "HSE06": 5.53}, "methods_on_the_sign": "they agree", "bonds_cut": {"Ge–Si": 3}, "atoms_tried": 8, "largest_move_of_the_rest_Å": 0.72}, {"leaves_as": "Ge(g)", "its_unpaired_electrons_in_r²SCAN+rVV10": 2, "energy_eV": {"r²SCAN+rVV10": 5.24, "RPBE": 4.19, "rev-vdW-DF2": 4.74, "HSE06": 4.98}, "methods_on_the_sign": "they agree", "bonds_cut": {"Ge–Ge": 3, "Ge–Si": 1}, "net_bonds_gained_by_the_rest": {"Ge–Si": 1}, "atoms_tried": 8, "largest_move_of_the_rest_Å": 2.6}]}, "the_modified_layer": {"about": "All in r²SCAN+rVV10, as means over each group. For the surface's own atoms, two numbers are the values before and after the modification. Bonds are judged by distance. A back bond joins two of the starting surface's atoms, other than H and terminal groups, and counts as broken once it's 25% longer or another atom has gone into it. ICOHP (more negative for a stronger covalent bond, and not a bond energy) and the bond order ICOBI come from our DFT code's own, still provisional projection, and compare only between bonds of the same elements. Bader's charges are left out where their basins are in doubt. Löwdin's depend on the projection, and show only trends.", "added_atoms": [{"atoms": "10 H, bonded to 1 Si", "height_over_those_Å": 0.82, "Bader_charge_e": -0.68, "Löwdin_charge_e": -0.06, "H–Si": {"length_Å": 1.487, "ICOHP_eV": -6.09, "ICOBI": 0.94}}, {"atoms": "6 H, bonded to 1 Ge", "height_over_those_Å": 0.86, "Bader_charge_e": -0.31, "Löwdin_charge_e": -0.03, "H–Ge": {"length_Å": 1.534, "ICOHP_eV": -6.02, "ICOBI": 0.94}}], "lowest_and_highest_added_atom_over_the_starting_top_Å": [-0.89, 2.87], "mean_distance_to_the_nearest_like_added_atom_Å": {"H": 2.33}, "the_surface's_atoms": [{"atoms": "2 Ge, bonded to 1 H of the added atoms", "rise_Å": -0.31, "Bader_charge_e": [0.0, 0.04], "change_of_Löwdin_charge_e": 0.16, "back_bonds_an_atom": {"before": 3.0, "kept": 3.0}, "kept_back_bonds": {"to": "Ge, Si", "length_Å": [2.477, 2.404], "ICOHP_eV": [-4.79, -5.35], "ICOBI": [0.903, 0.926]}}, {"atoms": "2 Ge, bonded to 2 H of the added atoms", "rise_Å": -0.26, "Bader_charge_e": [0.06, 0.57], "change_of_Löwdin_charge_e": 0.28, "back_bonds_an_atom": {"before": 3.0, "kept": 2.0, "broken": 1.0}, "kept_back_bonds": {"to": "Ge, Si", "length_Å": [2.521, 2.408], "ICOHP_eV": [-4.52, -5.37], "ICOBI": [0.843, 0.936]}}, {"atoms": "3 Si, bonded to 1 H of the added atoms", "rise_Å": 0.11, "Bader_charge_e": [0.18, 0.92], "change_of_Löwdin_charge_e": 0.06, "back_bonds_an_atom": {"before": 3.7, "kept": 3.0, "broken": 0.7}, "kept_back_bonds": {"to": "Ge, Si", "length_Å": [2.418, 2.386], "ICOHP_eV": [-5.14, -5.45], "ICOBI": [0.899, 0.929]}}, {"atoms": "2 Si, bonded to 2 H of the added atoms", "rise_Å": 0.57, "Bader_charge_e": [0.02, 1.47], "change_of_Löwdin_charge_e": 0.03, "back_bonds_an_atom": {"before": 3.0, "kept": 2.0, "broken": 1.0}, "kept_back_bonds": {"to": "Ge, Si", "length_Å": [2.348, 2.354], "ICOHP_eV": [-5.82, -5.6], "ICOBI": [0.983, 0.947]}}, {"atoms": "1 lifted Si, bonded to 3 H of the added atoms", "rise_Å": 2.87, "Bader_charge_e": [-0.15, 2.22], "change_of_Löwdin_charge_e": 0.19, "back_bonds_an_atom": {"before": 3.0, "kept": 1.0, "broken": 2.0}, "kept_back_bonds": {"to": "Ge", "length_Å": [2.455, 2.384], "ICOHP_eV": [-5.03, -5.43], "ICOBI": [0.989, 0.95]}}], "broken_back_bonds_in_the_cell": 4}, "levels_eV": {"about": "The edges are the highest filled and lowest empty levels on the mesh, from the vacuum over the top face. The whole slab's are often states of its untreated back, so the upper half's take only levels with a third or more of their weight above about the starting slab's middle, and can jump by 1 eV or more as a level crosses that share. They are a thin slab's, which may be surface states, and aren't the bulk's ionisation energy or electron affinity.", "edges": {"r²SCAN+rVV10": {"before": {"whole_slab": [-5.28, -4.82], "upper_half": [-5.28, -4.82]}, "after": {"whole_slab": [-5.07, -3.47], "upper_half": [-5.07, -3.47]}}, "HSE06": {"before": {"whole_slab": [-5.42, -4.61], "upper_half": [-5.42, -4.61]}, "after": {"whole_slab": [-5.29, -3.28], "upper_half": [-5.29, -3.28]}}}, "rise_of_the_vacuum_level_over_the_held_atoms'_potential": {"r²SCAN+rVV10": -0.31, "RPBE": -0.18, "rev-vdW-DF2": -0.19, "HSE06": -0.24}}, "other_structures": {"others_that_r²SCAN+rVV10_relaxed_to_within_0.01_to_0.2_eV_a_cell": 6, "some_with_other_sites_or_bonds (which needn't be the next lowest)": [{"r²SCAN+rVV10_energy_above_this_one_eV_a_cell": 0.43, "added_atoms": "9 H bonded to 1 Ge; 7 H bonded to 1 Si. Broken bonds of the surface's own: 4."}]}, "structure": {"about": "Relaxed in r²SCAN+rVV10, in Cartesian Å, and without its 48 deepest atoms.", "cell": [[11.067, 0.0, 0.0], [0.0, 11.067, 0.0], [0.0, 0.0, 29.0]], "added": ["H 2.30 8.79 14.41", "H 4.57 8.30 13.77", "H 2.91 6.55 13.74", "H 8.33 8.08 12.54", "H 10.83 5.64 12.53", "H 7.84 3.33 12.46", "H 3.29 2.13 12.43", "H 4.90 0.52 12.35", "H 6.24 4.92 12.27", "H 1.62 3.87 11.88", "H 6.57 9.93 11.86", "H 4.62 6.63 11.83", "H 9.52 1.65 11.83", "H 1.49 9.70 11.45", "H 10.39 10.36 10.90", "H 0.53 0.66 10.65"], "others": ["Si 3.15 7.99 13.49", "Ge 2.63 2.87 11.27", "Ge 8.49 2.63 11.27", "Ge 2.55 8.59 11.26", "Si 5.62 10.90 11.24", "Si 5.52 5.63 11.18", "Si 10.52 6.02 11.13", "Ge 8.74 7.71 11.11", "Ge 1.31 6.95 9.94", "Ge 6.91 1.35 9.94", "Ge 4.16 4.16 9.93", "Si 9.64 9.55 9.90", "Si 4.16 9.69 9.87", "Ge 9.68 4.19 9.83", "Si 6.95 6.84 9.80", "Si 1.44 1.46 9.79", "Si 5.56 8.30 8.55", "Ge 8.33 11.02 8.54", "Ge 2.70 5.51 8.53", "Ge 5.55 2.76 8.51", "Si 2.80 0.01 8.50", "Si 0.04 2.81 8.46", "Ge 0.02 8.36 8.44", "Si 8.25 5.48 8.40"]}, "run_times": ["r²SCAN+rVV10 relaxation of the starting surface in our DFT code, with other functionals' single points (72 atoms): 2,432 s on 16 vCPUs (Intel Xeon).", "r²SCAN+rVV10 relaxations of a gas in our DFT code, with other functionals' single points, 8 runs (1 to 5 atoms): 29 to 498 s each on 8 vCPUs (AMD EPYC, Intel Xeon).", "r²SCAN+rVV10 relaxations with the treatment undone, in our DFT code (72 atoms): 304 s on 16 vCPUs (AMD EPYC).", "r²SCAN+rVV10 relaxations of the surfaces that products leave behind, in our DFT code, with other functionals' single points, 3 runs (71 to 85 atoms): 610 to 6,464 s each on 16 vCPUs (AMD EPYC).", "HSE06 single points in our DFT code, from r²SCAN+rVV10's states, 2 runs (71 to 88 atoms): 4,249 to 10,280 s each on 32 vCPUs (AMD EPYC 9755, Intel Xeon).", "basin hopping on the learned potentials PET-MAD-XS and PET-MAD-S (1.6), 2 runs (88 atoms): 2,092 to 2,704 s each on 16 vCPUs (AMD EPYC).", "random changes to structures, with no calculation, 2 runs: 6 to 7 s each on 4 vCPUs (AMD EPYC).", "relaxations with a learned potential, and not DFT, 4 runs (88 atoms): 1 to 22 s each on one shared H100.", "r²SCAN+rVV10 relaxations of a coverage's candidates in our DFT code, with other functionals' single points (88 atoms): 6,927 s on 16 vCPUs (Intel Xeon).", "HSE06 single points in our DFT code, from r²SCAN+rVV10's states (85 atoms): 43 s on one H100."]}